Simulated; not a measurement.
{"step": "cyclo[CH2CHCHCHCHCH]* → C6H6* + H*", "abbreviations": {"C6H6": "benzene, C6H6"}, "face": "hexagonal MoSi₂(10-11)", "about": "Part of a network of reactions for the thermal atomic layer deposition of MoSi2 on itself. The slab was cut from the crystal at rev-vdW-DF2's lattice (a = 4.612, c = 6.600 Å), and is 6.8 Å thick, with its lowest 45% of atoms held and Si outermost. In rev-vdW-DF2 it had the lowest surface energy, by only 0.7%, of 24 endings of 6 low-index faces that aren't polar, each in its smallest cell, at chemical potentials midway between those of the film's equilibria with its two neighbouring solids. In rev-vdW-DF2's tests of this slab with Cl, CO and an adatom, a finer k-mesh than the energies' moved an energy of adsorption by up to 0.02 eV (1.5%), a wider cell (where the site was the same) by 0.02 eV (1.3%), and more held layers by 0.03 eV (2.0%), where the percentages are of those energies' mean size. The solid MoSi2 of a cycle's reactions is the usual form, against which this one's static energy is +0.028 eV an atom in rev-vdW-DF2. The film is taken to be this form of the crystal, though it may grow in another, or be amorphous.", "method": "Plane-wave PAW DFT in our DFT code. rev-vdW-DF2 made the structures and vibrations, from starts that learned potentials proposed, and r²SCAN+rVV10, optB88-vdW and RPBE are single points on those structures. optB88-vdW is close kin to rev-vdW-DF2, so their agreement shows little, and RPBE has no dispersion, so it binds large fragments too weakly. A star marks what is adsorbed. Each fragment is alone in its cell on a clean face, where a film that grows is crowded and rough. Energies are electronic, with no zero-point energy unless they say so. The slab is Mo18Si42, with its lowest 27 atoms held, in a cell of 1.07 nm² by 25 Å, with a dipole correction. Its k-mesh is 2×2 shifted for structures and 3×3 for energies, which are extrapolated from a Gaussian smearing of 0.2 eV. Each energy had a search for lower electronic states. rev-vdW-DF2's also tested for a magnet, and the other methods have spin only where it found one. Wavenumbers are with the slab held still, so by the reduced mass the stretch of a bond to one of its atoms is too low, by up to about half where that atom is much the lighter. Reactants and products are each at their lowest found, and apart, from runs that aren't among those timed here. Atoms count as bonded within 1.22 times the sum of their covalent radii plus 0.1 Å, and hollows of different stacking aren't told apart.", "search": "The learned potential PET-MAD began 18 scans and 40 guesses with the bonds half made, and refined the lowest, which it also tried at 24 other places. Another learned potential climbed from 32 copies of the lowest tops. DFT tried 3 of the lowest paths, and a lower one may exist. Moves between sites and conformers are taken to be faster than the step. One calculator jumped between all these structures, which is the likely cause of any warning on its trajectory's energy.", "known_errors": ["Against 15 barriers of small molecules on Ru, Rh, Ir and NiAl, derived from measurements (three are those of functionals that match molecular beams, one of them RPBE), the mean absolute error was 0.41 eV (46% of the mean size) in rev-vdW-DF2, 0.50 (55%) in r²SCAN+rVV10, 0.35 (39%) in optB88-vdW and 0.16 (18%) in RPBE. On average rev-vdW-DF2 put the 7 from the gas 0.56 eV (77%) too low, the 5 splittings on the surface 0.29 eV (31%) too low and the 3 recombinations 0.28 eV (22%) too high. In rev-vdW-DF2, 29 differences between them of over 0.2 eV (0.87 on average) were 58% off, and 86% had the right sign. So rev-vdW-DF2 missed our pass mark (0.2 eV and 25%, with differences under 50% off and 85% right in sign). RPBE met it. Trends between faces are barely tested. No measured case had a halogen, a precursor or a large ligand, or was on Mo or a silicide.", "A random 162 steps were searched again on PET-MAD alone, about three times as hard and from another seed. In rev-vdW-DF2 its top was over 0.1 eV lower (about 14% of a typical barrier) in 24, and that much higher in 11. Only 10 of the lower ones were converged saddles that lead to the products, and those were at most 0.5 eV lower.", "As a test of the program alone, VASP made r²SCAN+rVV10 single points on the same structures for 1099 steps of smaller fragments without spin. Its barriers differed from our DFT code's by a mean 0.004 eV (0.6% of their mean size), and by at most 0.03."], "outcome": "The top is a saddle that was converged on DFT's forces, with a negative curvature along its mode. DFT relaxations from its two sides gave the structures before and after it. Those could stop at 0.05 eV/Å, so either may be a shelf and no true minimum.", "top_above_the_reactants_eV": {"rev-vdW-DF2": 0.93, "r²SCAN+rVV10": 1.04, "optB88-vdW": 0.87, "RPBE": 0.75, "range": "0.29 eV, 32% of their mean size (0.17 eV without RPBE)"}, "reaction_energy_eV": {"rev-vdW-DF2": -0.34, "r²SCAN+rVV10": -0.26, "optB88-vdW": -0.5, "RPBE": -0.81, "range": "0.55 eV, 115% of their mean size (0.24 eV without RPBE)", "signs": "agree"}, "rates": {"about": "By transition-state theory, at kT/h over the highest in free energy of the top and the two sides, with no tunnelling, diffusion or count of equivalent paths. Where two fragments meet, a constant is per site, and is to be multiplied by both coverages. The adsorbate's atoms vibrate harmonically on a rigid slab, with imaginary modes and those under 50 cm⁻¹ raised to that, which understates the entropy of what is loosely bound.", "°C": [200, 300, 400], "forward": {"rev-vdW-DF2_zero_point_change_to_the_top_eV": -0.17, "rev-vdW-DF2_prefactor_over_the_top_at_300_°C_per_s": "1.7e+14", "log10_rate_constant_per_s": {"rev-vdW-DF2": [6.1, 7.6, 8.7], "r²SCAN+rVV10": [4.9, 6.6, 7.9], "optB88-vdW": [6.6, 8.1, 9.1], "RPBE": [7.9, 9.1, 10.0], "range": [3.0, 2.5, 2.1], "range_without_RPBE": [1.7, 1.5, 1.2]}}, "backward": {"rev-vdW-DF2_zero_point_change_to_the_top_eV": -0.06, "rev-vdW-DF2_prefactor_over_the_top_at_300_°C_per_s": "2.7e+11", "log10_rate_constant_per_s": {"rev-vdW-DF2": [-1.4, 0.8, 2.4], "r²SCAN+rVV10": [-1.7, 0.6, 2.2], "optB88-vdW": [-2.6, -0.1, 1.6], "RPBE": [-4.5, -1.7, 0.3], "range": [3.1, 2.5, 2.1], "range_without_RPBE": [1.2, 0.9, 0.8]}}}, "in_rev-vdW-DF2": {"apart": {"cyclo[CH2CHCHCHCHCH]*": "C to 1 Si (×3)", "C6H6*": "no bond to the slab", "H*": "H to 1 Mo and 1 Si"}, "along_the_path": {"before": {"eV_against_the_top_on_the_structures_mesh": -0.56, "parting_C7–H8_Å": 1.11, "bonded": "C to 1 Si"}, "top": {"eV_against_the_top_on_the_structures_mesh": 0.0, "parting_C7–H8_Å": 1.63, "bonded": "C to 1 Si; H to 1 Si"}, "after": {"eV_against_the_top_on_the_structures_mesh": -1.0, "parting_C7–H8_Å": 3.56, "bonded": "H to 1 Si"}}, "at_the_top": {"bonds_to_the_slab_Å": {"C1–Si(s)": [2.08], "H8–Si(s)": [1.61]}, "own_bonds_Å": {"C1–C3": 1.46, "C3–C5": 1.37, "C5–C7": 1.43, "C7–C10": 1.44, "C1–C12": 1.46, "C10–C12": 1.36}, "bader_charge_e": -0.61, "bader_charges_e": {"C1": -0.42, "C3": -0.03, "C5": 0.0, "C7": -0.03, "C10": 0.0, "C12": -0.03}, "work_function_eV": {"clean": 5.07, "with_it": 4.23}, "largest_move_of_a_slab_atom_Å": 0.43, "wavenumbers_cm-1": "607i 60 82 91 163 176 235 413 520 563 583 618 710 751 779 842 874 917 939 946 963 999 1007 1112 1138 1160 1304 1312 1324 1412 1422 1496 1602 3003 3069 3082 3083 3098 3102", "structure_Å": "C1 0.00 0.00 1.93; H2 0.28 -1.06 1.99; C3 1.01 0.97 2.36; H4 2.06 0.66 2.35; C5 0.65 2.24 2.70; H6 1.40 2.99 2.94; C7 -0.73 2.62 2.62; H8 -0.79 3.05 1.05; H9 -1.02 3.62 2.94; C10 -1.73 1.59 2.62; H11 -2.78 1.85 2.81; C12 -1.38 0.31 2.28; H13 -2.13 -0.48 2.21; Si(s) -0.08 0.45 -0.10; Si(s) -1.10 2.76 -0.51"}}, "run_times": ["a search for a fragment's poses with the learned potential PET-MAD (73 atoms): 632 s on 16 vCPUs (Intel Xeon).", "a search for a step's saddles with the learned potential PET-MAD (73 atoms): 635 s on 16 vCPUs (Intel Xeon).", "rev-vdW-DF2 search for a saddle and its ends in our DFT code, with the learned potential PET-MAD choosing the steps (73 atoms): 1,180 s on 16 vCPUs (Intel Xeon).", "rev-vdW-DF2 relaxation of a slab in our DFT code (60 atoms): 35 s on 16 vCPUs (Intel Xeon).", "rev-vdW-DF2 single point on a slab in our DFT code, with a search for lower electronic states, 3 runs (60 to 73 atoms): 21 to 381 s each on 16 vCPUs (AMD EPYC, Intel Xeon).", "r²SCAN+rVV10 single point on a slab in our DFT code, with a search for lower electronic states, 2 runs (60 to 73 atoms): 76 to 94 s each on 16 vCPUs (AMD EPYC, Intel Xeon).", "optB88-vdW single point on a slab in our DFT code, with a search for lower electronic states, 2 runs (60 to 73 atoms): 38 to 110 s each on 16 vCPUs (Intel Xeon).", "RPBE single point on a slab in our DFT code, with a search for lower electronic states, 2 runs (60 to 73 atoms): 20 to 33 s each on 16 vCPUs (AMD EPYC, Intel Xeon).", "searches for saddles and their ends with a learned potential, and not DFT (73 atoms): 26 s on one shared H100.", "rev-vdW-DF2 force constants of an adsorbate by finite differences in our DFT code, 3 runs (73 atoms): 187 to 524 s each on 16 vCPUs (AMD EPYC, Intel Xeon)."]}